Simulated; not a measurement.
{"formula": "NiGe", "space_group": "Pnma", "property": "core-level shift in X-ray photoemission", "of": {"line": "Ge 3d", "reference": "germanium, in space group 227"}, "method": {"name": "r²SCAN without spin–orbit coupling, with a core electron lifted to the Fermi level on one atom in a supercell of 32 atoms, and the valence electrons relaxed (ΔSCF). Our own script subtracts the reference crystal's result", "program": "VASP 6.6.1, with our DFT code and pydefect 0.10.1 for a charged supercell's images", "known_error": "In our tests on 43 lines of metals it missed the measured shifts by 0.3 eV on average, and Pd's and Pt's in intermetallics were about 0.6 too high."}, "notes": ["The reference is counted from its valence band's top, so the shift is higher than it would be from its Fermi level, by up to its gap. The reference's hole is corrected for its periodic images, and that is subtracted with it.", "A positive shift is a higher binding energy than the reference's. The initial-state part is from the level's depth in the ground state, and the screening part is positive where the hole is screened less well than in the reference. Satellites, vibrations and surfaces are left out.", "The level's depth is from the crystal's own cell, and the screening part from two runs of the supercell with the same settings, with the hole and without. There the hole's atom is a species of its own, and the others may have softer PAW files.", "The reference was calculated at its measured structure."], "structure": {"cell": {"a": 5.317, "b": 3.443, "c": 5.807}, "sites": [["Ni", "4c", 0.0049, 0.25, 0.1924], ["Ge", "4c", 0.1906, 0.25, 0.5857]], "relaxed_in": "r²SCAN", "starting_structure": "a measured one from the Crystallography Open Database"}, "values": {"binding_energy_from_the_fermi_level_eV": 28.98, "binding_energy_shift_eV": -0.38, "initial_state_part_eV": -0.03, "screening_part_eV": -0.35, "counted_from": "the Fermi level", "reference_counted_from": "the valence band's top"}, "ground_state": {"method": "r²SCAN", "program": "our DFT code", "energy_above_hull_meV_per_atom": 0, "magnetic_order": "none"}, "run_times": {"this_property": ["Our DFT code, r²SCAN DFPT permittivity and Born charges with their ground state (2 atoms, 9×9×9 k-mesh, 9×9×9 k-mesh for the density and further k-points of its own for the field's response): 6 s on 4 vCPUs (AMD EPYC).", "pydefect, image-charge correction: 3 s on 4 vCPUs (AMD EPYC).", "Its runs, timed or not, include those on its reference."]}}